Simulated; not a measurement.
{"formula": "Zr6CI12", "space_group": "R-3", "property": "band gap", "method": {"name": "HSE06, without phonons or spin–orbit coupling, but for the values that name the coupling", "program": "dft", "known_error": "In our tests on 27 semiconductors to which it gave under 1 eV, HSE06 missed the measured gap by 0.2 eV on average."}, "notes": ["HSE06's band edges were sought on its k-mesh, at points where the ground state's bands lie at or near their edges, and where its own levels pointed to a narrower gap. So a place that symmetry doesn't fix is usually taken from those bands, and is only rough.", "The change that spin–orbit coupling makes to the gap is from HSE06 made self-consistent with it.", "Coordinates of k are in the reciprocal axes of the conventional cell."], "caution": "The crystal's structure or ground state is in some doubt; see the notes after the results.", "structure": {"cell": {"a": 14.582, "c": 10.056}, "sites": [["Zr", "18f", 0.0405, 0.1423, 0.8707], ["C", "3a", 0, 0, 0], ["I", "18f", 0.0224, 0.5861, 0.6664], ["I", "18f", 0.0512, 0.1772, 0.3242]], "relaxed_in": "r²SCAN+rVV10", "starting_structure": "a calculated one from the Materials Project"}, "values": {"band_gap_eV": 0.62, "gap_type": "indirect", "valence_top_at": "near k = (0, 0.94, 0.06)", "conduction_bottom_at": "zone-boundary point k = (0.5, 0, 0.5)", "least_direct_gap_eV": 0.72, "least_direct_gap_at": "zone-boundary point k = (0.5, 0.5, 0)", "band_gap_with_spin_orbit_eV": 0.63, "least_direct_gap_with_spin_orbit_eV": 0.72}, "ground_state": {"method": "r²SCAN+rVV10", "program": "dft", "energy_above_hull_meV_per_atom": 0, "band_gap_eV": 0.33, "band_gap_with_spin_orbit_eV": 0.33, "magnetic_order": "none"}, "notes_on_the_results": {"notes": ["The coupling changes the ground state's gap by at most a third, and on average narrows its direct gaps by under a third of the least one, so the bands are taken not to be inverted by it.", "The remaining notes are on the crystal's structure and ground state.", "The ground state's band edges weren't searched for again with spin–orbit coupling, so its gap with that may be too wide."]}, "run_times": {"this_property": ["HSE06 single point with band energies, 2 runs (19 atoms): 30 s (2×2×2 k-mesh, bands at 1 k-point) and 70 s (3×3×3 k-mesh, bands at 4 k-points) on 16 vCPUs.", "HSE06+SOC single point with band energies (19 atoms, 3×3×3 k-mesh, bands at 3 k-points): 5.8 min on 32 vCPUs (AMD EPYC).", "Together these used 3.5 vCPU-hours."]}}